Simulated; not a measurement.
{"what": "The passage of one Na atom through monolayer 1H-WS₂ with one W vacancy.", "series": ["Metals through monolayer 1H-WS₂ with one W vacancy (the metal changes)", "Na through openings in monolayer 1H-WS₂ (the opening changes)", "Na through sheets with one metal vacancy (the sheet changes)"], "method": "Plane-wave PAW DFT in our DFT code, with a smooth cutoff about 330 eV, Gaussian smearing of 0.01 eV, a dipole correction and a search for lower electronic states at each minimum and top. Structures, and every value that names no other method, are from r²SCAN+rVV10 on Γ alone, at its own lattice constant. The values of HSE06+rVV10, rev-vdW-DF2, RPBE are single points at those structures, and not their own minima or saddles. HSE06's rVV10 has our DFT code's own fitted damping. RPBE has no dispersion. Each value under energies includes the change that r²SCAN+rVV10 gave on a Γ-centred 3×3 k-mesh. The periodic cell is neutral, with one guest, and the sheet free-standing, with no substrate, metal film or field. Energies are static, with no zero-point or thermal terms, and with collinear spin and no spin–orbit coupling.", "search": "The learned potential PET-MAD-S 1.6 proposed the structures: it dropped the atom on up to ten spots of each face (or of one, where they're alike) and put it at 16 random places in the sheet, all within 2.4 Å of the defect's middle, and relaxed 3 ways through, of which 1 had its minima relaxed in DFT. The minima and tops given here were then relaxed in r²SCAN+rVV10, with every atom free and the cell fixed, the tops by a climbing elastic band. The atom was also dropped into the widest channel in r²SCAN+rVV10 itself. The path is the lowest over all those hops, which may be joined through copies by symmetry. Hops that looked far lower than the highest weren't climbed. No path was tried on which the atom stays behind in place of one of the sheet's, so a lower route may exist. The landings and the path were chosen on the coarser k-mesh. In choosing the deepest minimum, one more within 0.15 eV of the lowest was also compared on the finer one.", "lab_check": "The barriers are unchecked, as we found no measured one for a metal's passage through a known opening. Against related measurements, mostly on supported sheets or bulk crystals, r²SCAN+rVV10 missed two of our marks. Taking a top under the free atom's energy plus 0.3 eV as passable, it gave 4 of 5 reported outcomes (3 of them inferred with DFT's help), but not the only one that was blocked, Au at bilayer silica. For K on graphene it gave a binding 46% (0.46 eV) stronger, and a height just over 7% lower, than those on graphite, against marks of 25% and 7%. It met our marks on 6 bond lengths in graphene's holes (1.2% off on average; 4 are EXAFS fits of N-doped carbon powders) and on adatoms' sites and magnetism (5 of 6 right, but not Co's site).", "known_errors": "The search can miss a lower path or minimum. A second one, with other random starts and twice the effort, moved 5 of 58 random cases' barriers by over 0.1 eV: one down by 0.4 eV (53%), and four up by 8 to 14%. Another learned potential led DFT to a barrier over 0.1 eV lower in 2 of 27 (by 4 to 5%), and to such a deeper minimum in 1 of 28 (by 7% of its binding). Cells about twice as large moved 10 barriers by 0.05 eV on average (1.5% of their mean, but 45% of the smallest), and their binding energies by up to 7%, though the cases that depend most on the k-mesh weren't among them. In 4 cases VASP, on the same structures, differed by up to 0.02 eV in the barrier (at most 8%) and up to 0.13 eV in the binding energy (29% of that one).", "definitions": "A minimum counts if the guest has pulled none of the sheet's atoms from its place and lies within 3.2 Å of the defect's axis, or else only where no other was found. A landing is the lowest such one that an atom dropped from that side relaxed into, which can lie within the sheet, or at which the proposed paths stopped at over 2.1 Å from the middle on that side, if the way from there has the same top. A barrier is the path's top over that landing, so it leaves out the energy to get away again afterwards. The binding energy is the free atom's and the empty sheet's, less that of the deepest minimum that counts, which needn't lie on the path. A height is over the sheet's middle plane, as that lies about the atom. The solid metal is bcc Na.", "empty_sheet": {"cell": "W26S54", "unstrained_lattice_constant_A": 3.17, "faces_are_alike": true, "widest_straight_channel_radius_to_the_nuclei_A": 1.91, "cell_moment_muB": {"r²SCAN+rVV10": 0.0, "HSE06+rVV10": 0.0, "rev-vdW-DF2": 0.0, "RPBE": 0.0}, "highest_filled_and_lowest_empty_level_from_the_upper_vacuum_eV": {"r²SCAN+rVV10": [-5.85, -5.22], "HSE06+rVV10": [-6.18, -5.13]}, "about": "This is the lowest form that was found from starts near the plain cut. One whose atoms have hopped to other sites could be lower.", "largest_move_as_the_opening_relaxed_A": 0.09}, "free_atom_moment_muB": {"r²SCAN+rVV10": 1.0, "HSE06+rVV10": 1.0, "rev-vdW-DF2": 1.0, "RPBE": 1.0}, "outcome": "In r²SCAN+rVV10 the opening holds the atom 2.0 eV more tightly than the perfect sheet does, so getting away costs more than passing.", "energies": {"barrier_from_above_eV": {"r²SCAN+rVV10": 1.17, "HSE06+rVV10": 0.97, "rev-vdW-DF2": 1.17, "RPBE": 1.24}, "binding_energy_eV": {"r²SCAN+rVV10": 3.06, "HSE06+rVV10": 3.11, "rev-vdW-DF2": 2.69, "RPBE": 2.4}, "top_over_the_free_atom_eV": {"r²SCAN+rVV10": -1.89, "HSE06+rVV10": -2.14, "rev-vdW-DF2": -1.52, "RPBE": -1.16}, "deepest_minimum_over_the_solid_metal_eV": {"r²SCAN+rVV10": -1.92}, "top_over_the_solid_metal_eV": {"r²SCAN+rVV10": -0.75}, "deepest_minimum_over_an_adatom_on_the_perfect_sheet_eV": {"r²SCAN+rVV10": -2.01, "HSE06+rVV10": -2.15, "rev-vdW-DF2": -1.93, "RPBE": -1.99}, "top_over_an_adatom_on_the_perfect_sheet_eV": {"r²SCAN+rVV10": -0.84, "HSE06+rVV10": -1.18, "rev-vdW-DF2": -0.76, "RPBE": -0.75}}, "agreement": {"barrier_from_above": "The 4 functionals span 0.27 eV (23% of r²SCAN+rVV10's value), and agree on the sign.", "binding_energy": "The 4 functionals span 0.71 eV (23% of r²SCAN+rVV10's value), and agree on the sign.", "top_over_the_free_atom": "The 4 functionals span 0.98 eV (52% of r²SCAN+rVV10's value), and agree on the sign."}, "rates": {"about": "log₁₀ of the passages a second of an atom at the upper landing, by Arrhenius's law with an assumed, and not calculated, attempt frequency of 10¹³ per second. It leaves out getting away on the far side, and the atom's leaving by easier ways.", "at_100_C": {"r²SCAN+rVV10": -2.8, "HSE06+rVV10": -0.1, "rev-vdW-DF2": -2.8, "RPBE": -3.7, "spread_in_decades": 3.6}, "at_400_C": {"r²SCAN+rVV10": 4.2, "HSE06+rVV10": 5.7, "rev-vdW-DF2": 4.2, "RPBE": 3.7, "spread_in_decades": 2.0}}, "landing_from_above": {"height_A": 3.4, "nearest_neighbours_A": {"S": [2.69, 2.69, 2.7]}, "guest_hirshfeld_moment_muB": 0.0, "guest_bader_charge_e": 0.9, "largest_move_of_a_sheet_atom_A": 0.13, "cell_moment_muB": {"r²SCAN+rVV10": 1.0, "HSE06+rVV10": 1.0, "rev-vdW-DF2": 1.0, "RPBE": 1.0}, "highest_filled_and_lowest_empty_level_from_the_upper_vacuum_eV": {"r²SCAN+rVV10": [-4.77, -4.46], "HSE06+rVV10": [-5.02, -4.36]}}, "top_of_the_path": {"height_A": 1.67, "nearest_neighbours_A": {"S": [2.38, 2.39, 2.4]}, "guest_hirshfeld_moment_muB": 0.01, "guest_bader_charge_e": 0.83, "largest_move_of_a_sheet_atom_A": 0.59, "cell_moment_muB": {"r²SCAN+rVV10": 1.0, "HSE06+rVV10": 1.0, "rev-vdW-DF2": 1.0, "RPBE": 1.0}, "highest_filled_and_lowest_empty_level_from_the_upper_vacuum_eV": {"r²SCAN+rVV10": [-5.4, -5.05], "HSE06+rVV10": [-5.64, -4.95]}, "energy_of_bending_the_sheet_alone_eV": 1.29}, "path": {"about": "From above to below, in r²SCAN+rVV10, without the finer mesh. Energies count from the landing from above, and the images' include the smearing's entropy.", "steps": [{"minimum_eV": 0.0, "height_A": 3.4, "nearest_neighbours_A": {"S": [2.69, 2.69, 2.7]}}, {"hop": "climbed", "top_eV": 1.17, "images_height_A": [3.4, 2.63, 1.67, 1.04, 0.52, 0.22, -0.0], "images_eV": [0.0, 0.54, 1.17, 0.88, 0.44, 0.21, 0.14], "images_cell_moment_muB": [1.0, 1.0, 1.0, 1.0, 1.0, 1.0, 1.0]}, {"minimum_eV": 0.14, "height_A": -0.0, "nearest_neighbours_A": {"S": [2.58, 2.58, 2.59, 2.59, 2.59, 2.59], "W": [3.25, 3.25, 3.26, 3.26, 3.26, 3.26]}}, {"hop": "a copy of another by symmetry", "top_eV": 1.17, "images_height_A": [0.0, -0.22, -0.52, -1.04, -1.67, -2.63, -3.4], "images_eV": [0.14, 0.21, 0.44, 0.88, 1.17, 0.54, 0.0], "images_cell_moment_muB": [1.0, 1.0, 1.0, 1.0, 1.0, 1.0, 1.0]}, {"minimum_eV": 0.0, "height_A": -3.4, "nearest_neighbours_A": {"S": [2.69, 2.69, 2.7]}}], "crosses_this_far_from_the_axis_A": 0.0}, "structures": {"about": "Cartesian positions in Å, from r²SCAN+rVV10, of the guest and of 24 of the sheet's atoms about its way.", "cell": [[14.265, 8.236, 0.0], [-14.265, 8.236, 0.0], [0.0, 0.0, 17.0]], "empty": ["W 3.18 -0.07 0.00", "S -3.12 1.80 1.54", "S -3.12 1.80 -1.54", "S 1.66 -0.96 1.56", "S 1.66 -0.96 -1.56", "W -1.53 2.79 0.00", "S 0.00 1.92 1.56", "S 0.00 1.91 -1.56", "S -1.59 4.62 1.56", "S -1.59 4.62 -1.56", "W 1.53 2.79 0.00", "S 3.12 1.80 1.54", "S 3.12 1.80 -1.54", "S 1.59 4.62 -1.56", "W -1.65 -2.72 0.00", "S 0.00 -3.61 1.54", "S 0.00 -3.61 -1.54", "W 1.65 -2.72 0.00", "S -3.21 -3.69 1.56", "S -4.80 -0.94 1.56", "S -4.80 -0.94 -1.56", "W -3.18 -0.07 0.00", "S -1.66 -0.96 1.56", "S -1.66 -0.96 -1.56"], "landing_from_above": ["Na 0.04 -0.02 3.43", "W 3.22 -0.07 -0.02", "S -3.17 1.83 1.59", "S -3.14 1.81 -1.52", "S 1.71 -0.99 1.55", "S 1.71 -0.98 -1.58", "W -1.58 2.78 0.04", "S 0.00 1.98 1.63", "S 0.00 1.85 -1.46", "S -1.60 4.64 1.58", "S -1.59 4.60 -1.55", "W 1.52 2.81 0.01", "S 3.12 1.79 1.53", "S 3.11 1.80 -1.54", "S 1.58 4.62 -1.56", "W -1.67 -2.72 0.02", "S 0.01 -3.60 1.53", "S 0.00 -3.59 -1.54", "W 1.67 -2.75 -0.02", "S -3.22 -3.70 1.57", "S -4.82 -0.94 1.58", "S -4.77 -0.92 -1.55", "W -3.20 -0.02 0.05", "S -1.72 -0.99 1.63", "S -1.60 -0.92 -1.46"], "top_of_the_path": ["Na -0.03 0.02 1.87", "W 3.28 -0.09 0.04", "S -3.20 1.85 1.66", "S -3.09 1.78 -1.42", "S 2.04 -1.18 1.75", "S 1.68 -0.97 -1.43", "W -1.59 2.85 0.16", "S 0.01 2.40 1.89", "S 0.01 1.78 -1.21", "S -1.63 4.76 1.59", "S -1.58 4.56 -1.53", "W 1.55 2.88 0.10", "S 3.16 1.80 1.57", "S 3.07 1.79 -1.49", "S 1.57 4.60 -1.56", "W -1.72 -2.78 0.11", "S 0.02 -3.63 1.58", "S -0.01 -3.55 -1.48", "W 1.71 -2.79 0.04", "S -3.31 -3.79 1.58", "S -4.94 -0.97 1.59", "S -4.74 -0.92 -1.53", "W -3.26 -0.05 0.16", "S -2.08 -1.21 1.89", "S -1.53 -0.89 -1.20"]}, "run_times": ["relaxation with r²SCAN+rVV10 in our DFT code (3 atoms): 5 s on 8 vCPUs (AMD EPYC).", "starting structures, relaxed by the learned potential PET-MAD-S 1.6 (80 atoms): 46 s on 4 vCPUs (AMD EPYC).", "r²SCAN+rVV10 relaxations in our DFT code, with searches for lower electronic states, 27 runs (80 to 81 atoms): 65 to 281 s each on 16 vCPUs (AMD EPYC).", "a search for resting places and paths, by the learned potential PET-MAD-S 1.6 (81 atoms): 534 s on 8 vCPUs (AMD EPYC).", "r²SCAN+rVV10 climbing elastic band in our DFT code, with a search for lower electronic states at its top (81 atoms): 580 s on 16 vCPUs (AMD EPYC).", "single points in our DFT code, with searches for lower electronic states, by r²SCAN+rVV10, rev-vdW-DF2, RPBE, 5 runs (1 to 81 atoms): 23 to 760 s each on 16 vCPUs (AMD EPYC, AMD EPYC 9755).", "HSE06+rVV10 single point in our DFT code, started from r²SCAN+rVV10's, with searches for lower electronic states, 4 runs (1 to 81 atoms): 13 to 44 s each on one H200.", "single points in our DFT code, with searches for lower electronic states, by r²SCAN+rVV10 (80 atoms): 89 s on 16 vCPUs (AMD EPYC).", "r²SCAN+rVV10 relaxation of the solid metal in our DFT code (1 atoms): 6 s on 8 vCPUs (AMD EPYC)."]}